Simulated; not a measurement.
{"formula": "(H3O)LiSO4", "space_group": "Pna2_1", "property": "point defect", "of": {"defect": "Eu on Li's site"}, "method": {"name": "HSE06 supercell at one k-point, with the atoms held where r²SCAN left them after a search in PBEsol, and corrected for its size", "program": "VASP 6.6.1, with our DFT code for the band gap and the permittivities, and pydefect 0.10.1 for the correction", "known_error": "Levels of a 4f shell weren't checked against measurement, but in r²SCAN Eu's lay 1.1 and 2.9 eV nearer the valence band, in two crystals, than an empirical model of spectra puts them."}, "notes": ["Charges from +4 to 0 were calculated, in a supercell of 80 atoms whose images lie 10.1 Å apart. There, at one mean-value k-point, away from Γ, VASP relaxed 18 defect structures with PBEsol, and then, with r²SCAN, the best at each charge that the defect held. A relaxation stops, often at its first step in the second functional, once it is predicted to gain under 4 meV more in the first or 8 meV in the second, and that gain is counted. One that runs out of steps may have up to 50 meV left. The size correction (after Kumagai and Oba) uses a static permittivity of 5.0 to 6.6 by axis.", "Each charge's spin was set by Hund's rule. Only the nearest neighbours are listed, so longer bonds may be left out.", "The remaining notes are on the crystal's structure and ground state.", "The gap in r²SCAN is typically 20 to 30% too narrow, by our tests."], "caution": "Some of these results are doubtful; see the notes after them.", "structure": {"cell": {"a": 8.425, "b": 8.345, "c": 5.622}, "sites": [["Li", "4a", 0.1989, 0.0825, 0], ["H", "4a", 0.01, 0.1793, 0.4846], ["H", "4a", 0.0926, 0.6471, 0.923], ["H", "4a", 0.1003, 0.3388, 0.3594], ["S", "4a", 0.1891, 0.9361, 0.5024], ["O", "4a", 0.0133, 0.2995, 0.4678], ["O", "4a", 0.0221, 0.9887, 0.5301], ["O", "4a", 0.1984, 0.7753, 0.4032], ["O", "4a", 0.2319, 0.554, 0.8396], ["O", "4a", 0.2322, 0.4427, 0.2392]], "relaxed_in": "r²SCAN", "starting_structure": "a calculated one from the Materials Cloud three-dimensional crystals database, as copied in the data set Massive Atomic Diversity"}, "values": {"host_band_gap_eV": 7.69, "stable_charges": [2, 1, 0], "further_charges_may_be_stable": true, "transition_levels": [{"charges": "+2/+1", "above_valence_band_eV": 2.38, "below_conduction_band_eV": 5.32}, {"charges": "+1/0", "above_valence_band_eV": 7.19, "below_conduction_band_eV": 0.5}]}, "ground_state": {"method": "r²SCAN", "program": "our DFT code", "energy_above_hull_meV_per_atom": 10, "magnetic_order": "none"}, "notes_on_the_results": {"notes": ["VASP then ran HSE06 on three of the defect's structures and on the perfect cell, with the atoms held. Those are the states that were stable in r²SCAN or might become so, with any other spin that lay lowest in PBEsol but that neither of the two could hold, and the hybrid hasn't tested any other charge. The valence-band top is the perfect cell's highest level, moved by r²SCAN's step from its k-point to the true top, and the gap of 7.7 eV is HSE06's by our DFT code.", "As the Fermi level rises through the gap, the defect's charge goes from +2 to +1, then 0. (+2/+1) lies 2.38 eV above the valence-band top and 5.32 eV below the conduction-band bottom. (+1/0) lies 7.19 eV above the valence-band top and 0.50 eV below the conduction-band bottom. No negative state was found to be stable in the gap.", "Counting from the valence-band top, the study from r²SCAN's energies, in the same gap, has (+2/+1) at 2.40 eV; (+1/0) at 6.99 eV.", "At a charge of +2, with six unpaired electrons and 99% of the atoms' spin on one Eu, it has 7 O at 2.28 to 2.59 Å, where Li had 4 O at 1.91 to 2.01 Å, and lies 0.6 Å off the site. At a charge of +1, with seven unpaired electrons and 100% of the atoms' spin on one Eu, it has 7 O at 2.39 to 2.83 Å, where Li had 4 O at 1.91 to 2.01 Å, and lies 0.6 Å off the site. At a charge of 0, with eight unpaired electrons and 98% of the atoms' spin on one Eu, it has 6 O at 2.44 to 2.70 Å and 1 H at 2.96 Å, where Li had 4 O at 1.91 to 2.01 Å and 1 H at 3.06 Å, and lies 0.8 Å off the site, and 2 O atoms have moved 0.7 Å away from the defect's site.", "At a charge of +2 at least one starting structure didn't settle, or rearranged the whole cell, and is left out. Where Eu has a partly filled d or f shell, its levels are less sure, since its structures and spins come from semilocal functionals, and a hybrid too can misplace such a shell. Spin–orbit coupling is left out, though it is strong in the f shell of Eu. No run was made at a negative charge, since the search stops where PBEsol shows no level of the defect's own for more electrons, so such a state isn't ruled out.", "HSE06 often makes so wide a gap too narrow, by a few tenths of an eV or, in the widest, by over 2 eV, so levels may lie further from one edge or both than is given, and one just inside the true gap may be missed."]}, "run_times": {"this_property": ["Our DFT code, r²SCAN single point, 2 runs (40 atoms): 11 s (24 k-points) and 45 s (120 k-points) on 4 vCPUs (Intel Xeon 6975P-C).", "Our DFT code, HSE06 single point (40 atoms, 16 k-points): 60 s on 16 vCPUs (AMD EPYC).", "Our DFT code, r²SCAN single point with band energies (40 atoms, 54 k-points, bands at 4 k-points): 14 s on 16 vCPUs (AMD EPYC).", "Our DFT code, r²SCAN DFPT Γ-point phonons, permittivity and Born charges with their ground state (40 atoms, 24 k-points, further k-points of its own for the field's response): 3.0 min on 4 vCPUs (AMD EPYC 9R45).", "pydefect, finite-size charge corrections, 18 runs: 1 to 4 s each on 4 vCPUs, summing to 43 s.", "Its runs, timed or not, include those on the perfect crystal, and the semilocal search for the defect's structures."]}}